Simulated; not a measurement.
{"step": "NH3* + Cl* → NH2* + HCl*", "face": "hexagonal MoSi₂(10-11)", "about": "Part of a network of reactions for the thermal atomic layer deposition of MoSi2 on itself. The slab was cut from the crystal at rev-vdW-DF2's lattice (a = 4.612, c = 6.600 Å), and is 6.8 Å thick, with its lowest 45% of atoms held and Si outermost. In rev-vdW-DF2 it had the lowest surface energy, by only 0.7%, of 24 endings of 6 low-index faces that aren't polar, each in its smallest cell, at chemical potentials midway between those of the film's equilibria with its two neighbouring solids. In rev-vdW-DF2's tests of this slab with Cl, CO and an adatom, a finer k-mesh than the energies' moved an energy of adsorption by up to 0.02 eV (1.5%), a wider cell (where the site was the same) by 0.02 eV (1.3%), and more held layers by 0.03 eV (2.0%), where the percentages are of those energies' mean size. The solid MoSi2 of a cycle's reactions is the usual form, against which this one's static energy is +0.028 eV an atom in rev-vdW-DF2. The film is taken to be this form of the crystal, though it may grow in another, or be amorphous.", "method": "Plane-wave PAW DFT in our DFT code. rev-vdW-DF2 made the structures and vibrations, from starts that learned potentials proposed, and r²SCAN+rVV10, optB88-vdW and RPBE are single points on those structures. optB88-vdW is close kin to rev-vdW-DF2, so their agreement shows little, and RPBE has no dispersion, so it binds large fragments too weakly. A star marks what is adsorbed. Each fragment is alone in its cell on a clean face, where a film that grows is crowded and rough. Energies are electronic, with no zero-point energy unless they say so. The slab is Mo18Si42, with its lowest 27 atoms held, in a cell of 1.07 nm² by 22.5 Å, with a dipole correction. Its k-mesh is 2×2 shifted for structures and 3×3 for energies, which are extrapolated from a Gaussian smearing of 0.2 eV. Each energy had a search for lower electronic states. rev-vdW-DF2's also tested for a magnet, and the other methods have spin only where it found one. Wavenumbers are with the slab held still, so by the reduced mass the stretch of a bond to one of its atoms is too low, by up to about half where that atom is much the lighter. Reactants and products are each at their lowest found, and apart, from runs that aren't among those timed here. Atoms count as bonded within 1.22 times the sum of their covalent radii plus 0.1 Å, and hollows of different stacking aren't told apart.", "search": "The learned potential PET-MAD began 18 scans and 40 guesses with the bonds half made, and refined the lowest, which it also tried at 24 other places. Another learned potential climbed from 32 copies of the lowest tops. DFT tried 3 of the lowest paths, and a lower one may exist. Moves between sites and conformers are taken to be faster than the step. One calculator jumped between all these structures, which is the likely cause of any warning on its trajectory's energy.", "known_errors": ["Against 15 barriers of small molecules on Ru, Rh, Ir and NiAl, derived from measurements (three are those of functionals that match molecular beams, one of them RPBE), the mean absolute error was 0.41 eV (46% of the mean size) in rev-vdW-DF2, 0.50 (55%) in r²SCAN+rVV10, 0.35 (39%) in optB88-vdW and 0.16 (18%) in RPBE. On average rev-vdW-DF2 put the 7 from the gas 0.56 eV (77%) too low, the 5 splittings on the surface 0.29 eV (31%) too low and the 3 recombinations 0.28 eV (22%) too high. In rev-vdW-DF2, 29 differences between them of over 0.2 eV (0.87 on average) were 58% off, and 86% had the right sign. So rev-vdW-DF2 missed our pass mark (0.2 eV and 25%, with differences under 50% off and 85% right in sign). RPBE met it. Trends between faces are barely tested. No measured case had a halogen, a precursor or a large ligand, or was on Mo or a silicide.", "A random 162 steps were searched again on PET-MAD alone, about three times as hard and from another seed. In rev-vdW-DF2 its top was over 0.1 eV lower (about 14% of a typical barrier) in 24, and that much higher in 11. Only 10 of the lower ones were converged saddles that lead to the products, and those were at most 0.5 eV lower.", "As a test of the program alone, VASP made r²SCAN+rVV10 single points on the same structures for 1099 steps of smaller fragments without spin. Its barriers differed from our DFT code's by a mean 0.004 eV (0.6% of their mean size), and by at most 0.03."], "outcome": "The top is a saddle that was converged on DFT's forces, with a negative curvature along its mode. DFT relaxations from its two sides gave the structures before and after it. Those could stop at 0.05 eV/Å, so either may be a shelf and no true minimum.", "top_above_the_reactants_eV": {"rev-vdW-DF2": 1.44, "r²SCAN+rVV10": 1.59, "optB88-vdW": 1.4, "RPBE": 1.14, "range": "0.45 eV, 32% of their mean size (0.19 eV without RPBE)"}, "reaction_energy_eV": {"rev-vdW-DF2": 0.78, "r²SCAN+rVV10": 0.9, "optB88-vdW": 0.73, "RPBE": 0.63, "range": "0.27 eV, 36% of their mean size (0.17 eV without RPBE)", "signs": "agree"}, "rates": {"about": "By transition-state theory, at kT/h over the highest in free energy of the top and the two sides, with no tunnelling, diffusion or count of equivalent paths. Where two fragments meet, a constant is per site, and is to be multiplied by both coverages. The adsorbate's atoms vibrate harmonically on a rigid slab, with imaginary modes and those under 50 cm⁻¹ raised to that, which understates the entropy of what is loosely bound.", "°C": [200, 300, 400], "forward": {"rev-vdW-DF2_zero_point_change_to_the_top_eV": -0.16, "rev-vdW-DF2_prefactor_over_the_top_at_300_°C_per_s": "1.6e+13", "log10_rate_constant_per_s": {"rev-vdW-DF2": [-0.5, 1.9, 3.6], "r²SCAN+rVV10": [-2.2, 0.5, 2.5], "optB88-vdW": [-0.1, 2.2, 3.9], "RPBE": [2.6, 4.5, 5.8], "range": [4.8, 4.0, 3.3], "range_without_RPBE": [2.1, 1.7, 1.4]}}, "backward": {"rev-vdW-DF2_zero_point_change_to_the_top_eV": -0.02, "rev-vdW-DF2_prefactor_over_the_top_at_300_°C_per_s": "1.4e+12", "log10_rate_constant_per_s": {"rev-vdW-DF2": [5.3, 6.4, 7.3], "r²SCAN+rVV10": [4.9, 6.2, 7.0], "optB88-vdW": [5.1, 6.3, 7.2], "RPBE": [6.8, 7.7, 8.4], "range": [1.9, 1.5, 1.4], "range_without_RPBE": [0.4, 0.2, 0.3]}}}, "in_rev-vdW-DF2": {"apart": {"NH3*": "N to 1 Si", "Cl*": "Cl to 1 Mo and 1 Si", "HCl*": "no bond to the slab", "NH2*": "N to 1 Mo and 1 Si"}, "along_the_path": {"before": {"eV_against_the_top_on_the_structures_mesh": -0.85, "parting_N1–H4_Å": 1.04, "forming_H4–Cl5_Å": 2.13, "bonded": "N to 1 Si; Cl to 1 Si"}, "top": {"eV_against_the_top_on_the_structures_mesh": 0.0, "parting_N1–H4_Å": 1.61, "forming_H4–Cl5_Å": 1.39, "bonded": "N to 1 Si"}, "after": {"eV_against_the_top_on_the_structures_mesh": -0.01, "parting_N1–H4_Å": 1.81, "forming_H4–Cl5_Å": 1.34, "bonded": "N to 1 Si"}}, "at_the_top": {"bonds_to_the_slab_Å": {"N1–Si(s)": [1.79]}, "own_bonds_Å": {"N1–H2": 1.03, "N1–H3": 1.03, "H4–Cl5": 1.39}, "bader_charge_e": -0.76, "bader_charges_e": {"N1": -1.43, "H2": 0.39, "H3": 0.39, "H4": 0.37, "Cl5": -0.48}, "work_function_eV": {"clean": 5.07, "with_it": 4.99}, "largest_move_of_a_slab_atom_Å": 0.52, "wavenumbers_cm-1": "44i 32 64 109 218 285 495 680 782 928 957 1508 1663 3349 3433", "structure_Å": "N1 0.00 0.00 1.65; H2 0.66 0.57 2.18; H3 -0.92 0.10 2.09; H4 0.46 -1.43 2.23; Cl5 0.96 -2.58 2.83; Si(s) -0.04 0.43 -0.09"}}, "run_times": ["a search for a fragment's poses with the learned potential PET-MAD (64 atoms): 87 s on 16 vCPUs (Intel Xeon).", "a search for a step's saddles with the learned potential PET-MAD (65 atoms): 2,729 s on 16 vCPUs (Intel Xeon).", "rev-vdW-DF2 search for a saddle and its ends in our DFT code, with the learned potential PET-MAD choosing the steps, 2 runs (65 atoms): 110 to 676 s each on 16 vCPUs (AMD EPYC, Intel Xeon).", "rev-vdW-DF2 relaxation of a slab in our DFT code (60 atoms): 35 s on 16 vCPUs (Intel Xeon).", "rev-vdW-DF2 single point on a slab in our DFT code, with a search for lower electronic states, 3 runs (60 to 65 atoms): 17 to 404 s each on 16 vCPUs (AMD EPYC, Intel Xeon).", "r²SCAN+rVV10 single point on a slab in our DFT code, with a search for lower electronic states, 2 runs (60 to 65 atoms): 61 to 63 s each on 16 vCPUs (AMD EPYC).", "optB88-vdW single point on a slab in our DFT code, with a search for lower electronic states, 2 runs (60 to 65 atoms): 98 to 101 s each on 16 vCPUs (AMD EPYC, Intel Xeon).", "RPBE single point on a slab in our DFT code, with a search for lower electronic states, 2 runs (60 to 65 atoms): 23 to 34 s each on 16 vCPUs (AMD EPYC, Intel Xeon).", "searches for saddles and their ends with a learned potential, and not DFT (65 atoms): 58 s on one shared H100.", "rev-vdW-DF2 force constants of an adsorbate by finite differences in our DFT code (65 atoms): 466 s on 16 vCPUs (AMD EPYC)."]}